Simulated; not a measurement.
{"formula": "Zn2SnO4", "space_group": "Cmmm", "property": "point defect", "of": {"defect": "Sn vacancy"}, "method": {"name": "r²SCAN supercell at one k-point, searched from several starting structures in PBEsol, corrected for its size, and set against HSE06's band edges", "program": "VASP 6.6.1, with our DFT code for the band edges and the permittivity, and pydefect 0.10.1 for the correction"}, "notes": ["Charges from +2 to −4 were calculated, in a supercell of 63 atoms whose images lie 9.5 Å apart. There, at one mean-value k-point, away from Γ, VASP relaxed 50 defect structures with PBEsol, and then, with r²SCAN, the best at each charge that the defect held. A relaxation stops, often at its first step in the second functional, once it is predicted to gain under 4 meV more in the first or 8 meV in the second, and that gain is counted. One that runs out of steps may have up to 50 meV left. The size correction (after Kumagai and Oba) uses a static permittivity of 9 to 41 by axis.", "Each charge's spin was chosen at a k-point that splits degenerate levels, and in PBEsol unless another came close there, so a higher one may be the true one. Only the nearest neighbours are listed, so longer bonds may be left out.", "The remaining notes are on the crystal's structure and ground state.", "The gap of an oxide of Zn, Cd, In or tetravalent Sn in r²SCAN is often half the real one."], "caution": "Some of these results are doubtful; see the notes after them.", "structure": {"cell": {"a": 5.701, "b": 8.912, "c": 3.222}, "sites": [["Zn", "4i", 0, 0.163, 0], ["Sn", "2c", 0.5, 0, 0.5], ["O", "4g", 0.2533, 0, 0], ["O", "4j", 0, 0.2759, 0.5]], "relaxed_in": "r²SCAN", "starting_structure": "a guess, made by putting other elements into another crystal's structure, and relaxing or resizing it with learned potentials"}, "values": {"stable_charges": null, "transition_levels": null, "formation_energy_with_fermi_level_at_valence_band_top_eV": null, "formation_energy_with_fermi_level_in_mid_gap_eV": null}, "ground_state": {"method": "r²SCAN", "program": "our DFT code", "energy_above_hull_meV_per_atom": 51, "magnetic_order": "none"}, "notes_on_the_results": {"notes": ["The band edges are HSE06's, by our DFT code, 2.5 eV apart. Aligned by the mean electrostatic potential, HSE06's valence-band top lies 0.89 eV below r²SCAN's, and its conduction-band bottom 0.27 eV above r²SCAN's, whose gap is 1.33 eV with the supercell's settings. These values leave out spin–orbit coupling, which hardly changes the ground state's gap. Unless it is said below, a deep level stays put while those edges move, so its depth changes by that edge's shift.", "The defect's levels aren't settled, since at a charge of +2 the whole cell rearranged. Started from the same rearrangement, the perfect supercell gains nothing that matters in PBEsol, so the rearrangement is the defect's own, and reaches too far for this cell.", "The study goes on without counting those runs of the defect, so none of the numbers below is settled. As the Fermi level rises through the gap, the defect's charge goes from +1 to −1, then −2, then −3. (+1/−1) lies 0.89 eV above the valence-band top and 1.59 eV below the conduction-band bottom. It takes more than one electron at once (negative U), and there the charge 0 lies 0.34 eV higher. (−1/−2) lies 1.38 eV above the valence-band top and 1.11 eV below the conduction-band bottom. (−2/−3) lies 2.07 eV above the valence-band top and 0.42 eV below the conduction-band bottom.", "At a charge of −3, with one unpaired electron and 73% of the atoms' spin on one O, its 6 nearest O (at first 2.00 to 2.14 Å away) move by 0.1 to 0.4 Å outwards. At a charge of −2, with two unpaired electrons and 79% of the atoms' spin on two O, its 6 nearest O (at first 2.00 to 2.14 Å away) move by 0.1 to 0.3 Å outwards. At a charge of −1, with one unpaired electron and 77% of the atoms' spin on one O, its 6 nearest O (at first 2.00 to 2.14 Å away) move about 0.3 Å outwards, and two O have formed a bond of 1.52 Å. At a charge of +1, with one unpaired electron and 57% of the atoms' spin on two O, one O atom nearby moves 2.6 Å, into the empty site, and then has 2 O at 1.38 to 1.41 Å.", "Formation energy, not settled: 6.42 eV with the Fermi level in mid-gap (5.87 eV at the valence-band top and 3.65 eV at the conduction-band bottom), under the conditions of growth that favour the defect most, with a chemical potential, counted from the element at 0 K, of −3.41 eV for Sn, in equilibrium with O₂ gas at 1000 K and 1 bar and solid SnO₂ from the Materials Project. Under the conditions that favour it least, it costs 3.41 eV more. These energies put the crystal 51 meV per atom above its competing phases of other formulas, so it is taken as level with them, which narrows the chemical potentials' range or fixes them.", "At a charge of +1 the defect can capture an electron from the conduction-band bottom, which frees 1.25 eV. Its luminescence isn't settled, since its levels aren't, so these numbers are only for information. The atoms then rearrange, by 26.5 amu^½ Å in mass-weighted distance, and give 0.85 eV to phonons, so the emission peaks at 0.40 eV. Of that relaxation, 0.35 eV is the correction for the cell's size, mostly for the ions' polarisation beyond it. The motion and its forces are only those within the cell. An atom moves by 1.5 Å or more, so that distance is too long if a like site lies nearer. By the forces that set off that motion, the phonons' mean energy is 68 meV, and so the Huang–Rhys factor is 13. That makes the band 0.57 eV wide at half its height in the cold, and 0.61 eV at 300 K. The two states' parabolas cross 0.05 eV up, which is the classical barrier to capture without light. Any error in HSE06's gap passes into these energies. This capture is at the level (+1/0), 1.23 eV above the valence-band top and 1.25 eV below the conduction-band bottom. That isn't among the levels above, since the state at a charge of 0 misses being stable by 0.34 eV where it comes nearest. In that state, one O atom nearby moves 2.0 Å, into the empty site, and then has 2 O at 1.48 Å.", "At a charge of +2, +1 and 0 at least one starting structure didn't settle, or rearranged the whole cell, and is left out. At a charge of −2 or above, the vacancy's holes can bond the anions around it in many ways. So further starting structures brought those anions together, or moved one towards the empty site. The most promising new structures, if any, were also relaxed in r²SCAN, and count where it finds them clearly lower. A still lower one isn't ruled out.", "These further numbers aren't settled. Another state at a charge of +2 isn't counted, since the whole cell rearranged. If it is counted, then by r²SCAN's own states, at +2, +1, 0, −1, −2, −3 and −4, (+2/−1) lies 0.94 eV above the valence-band top.", "The remaining notes are on the crystal's structure and ground state.", "Another structure of this formula, one from the Materials Project in space group Imma, lies 32 meV per atom below the crystal."], "on_the_method": {"known_error": "This sort of defect wasn't checked systematically, but donors' levels deeper than 0.1 eV were 0.4 eV from measured ones on average, and anion vacancies' 0.6 eV; formation energies were 0.5 eV off for Schottky and Frenkel pairs, nearly all in halides, and a like calculation of neutral oxygen vacancies was 0.8 eV off."}}, "run_times": {"this_property": ["Our DFT code, r²SCAN single point (7 atoms, 120 k-points): 4 s on 4 vCPUs (AMD EPYC).", "Our DFT code, HSE06 single point with band energies (7 atoms, 225 k-points, bands at 3 k-points): 39 s on 16 vCPUs (AMD EPYC).", "Our DFT code, r²SCAN single point with band energies (7 atoms, 250 k-points, bands at 4 k-points): 6 s on 4 vCPUs (AMD EPYC).", "Our DFT code, r²SCAN DFPT Γ-point phonons, permittivity and Born charges with their ground state (7 atoms, 288 k-points, further k-points of its own for the field's response): 37 s on 16 vCPUs (AMD EPYC).", "pydefect, finite-size charge corrections, 42 runs: 2 to 4 s each on 4 vCPUs, summing to 1.9 min.", "Its runs, timed or not, include those on the perfect crystal, and any on an element, but not those behind its hull of competing phases."]}}